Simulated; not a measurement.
{"formula": "LaSc4Al5", "space_group": "P4/mmm", "property": "plasma frequency and Fermi velocity", "method": {"name": "r²SCAN", "program": "The DFT code and BoltzTraP2 26.3.1", "known_error": "In our tests on 28 metals, its plasma frequencies missed the measured ones by 13% in the median and were mostly too high, most of all in the magnets Fe and FeSn, at 1.7 and 2.6 times the measured."}, "notes": ["BoltzTraP2 interpolated the bands from 4466 irreducible k-points. The sums over the Fermi surface are at 300 K, without spin–orbit coupling. The plasma frequency is Drude's, unscreened. All electrons are taken to have one mean free path λ, which isn't calculated. Correlations that make electrons heavier are left out."], "values": {"plasma_frequency_eV": 2.9, "rms_fermi_velocity_1e5_m_per_s": 3.94, "resistivity_times_mean_free_path_1e-16_ohm_m2": 24.5, "lowest_plasma_frequency_eV": 1.66, "highest_plasma_frequency_eV": 3.35, "resistivity_times_mean_free_path_along_best_axis_1e-16_ohm_m2": 18.9, "resistivity_times_mean_free_path_along_worst_axis_1e-16_ohm_m2": 59.0}, "structure": {"cell": {"a": 3.453, "c": 17.39}, "sites": [["La", "1a", 0, 0, 0], ["Sc", "2g", 0, 0, 0.2179], ["Sc", "2g", 0, 0, 0.4063], ["Al", "1d", 0.5, 0.5, 0.5], ["Al", "2h", 0.5, 0.5, 0.1265], ["Al", "2h", 0.5, 0.5, 0.3122]], "relaxed_in": "r²SCAN", "starting_structure": "a calculated one from the Alexandria database"}, "ground_state": {"method": "r²SCAN", "program": "dft", "energy_above_hull_meV_per_atom": 34, "magnetic_order": "none"}, "notes_on_the_results": {"notes": ["The plasma frequency is 3.35 eV in the ab plane and 1.66 along c, with a root mean square of 2.90. On their own k-mesh, these sums have 0.43 states per eV and atom at the Fermi level.", "The resistivity times λ is 18.9 × 10⁻¹⁶ Ω m² in the ab plane and 59.0 along c, with a harmonic mean of 24.5."]}, "run_times": {"this_property": ["r²SCAN single point with band energies (10 atoms, 256 k-points, bands at 56 k-points): 18 s on 4 vCPUs (AMD EPYC).", "r²SCAN single point with band energies, 12 runs (10 atoms, 256 k-points): from 9 s (bands at 126 k-points) to 37 s (bands at 1,489 k-points) on 16 vCPUs (AMD EPYC), summing to 3.9 min.", "BoltzTraP2, band interpolation and Boltzmann transport, 5 runs (10 atoms, 8 bands): from 4 s (56 irreducible k-points) to 27 s (1,680 irreducible k-points) on 4 vCPUs (AMD EPYC), summing to 46 s.", "BoltzTraP2, band interpolation and Boltzmann transport (10 atoms, 8 bands, 4,466 irreducible k-points): 1.8 min on 32 vCPUs (AMD EPYC).", "Together these used 2.1 vCPU-hours."]}}